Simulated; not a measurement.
{"formula": "LaBi5O9", "space_group": "Cm", "property": "effective masses", "method": {"name": "r²SCAN without spin–orbit coupling or phonons, as the bare bands' conductivity masses, averaged over each edge's carriers at 300 K", "program": "The DFT code and BoltzTraP2 26.3.1", "known_error": "We have no test on bands as narrow as its holes', whose masses depend strongly on the functional, and whose real carriers often hop as small polarons, while in our tests the electrons' masses of 12 semiconductors were 8% off HSE06's."}, "notes": ["The layers lie in the bc plane.", "A carrier's mass is the harmonic mean over directions.", "The distance to the next band is the least at one k-point, among the states within 0.1 eV of the edge.", "Spin–orbit coupling on its heavy atoms can change the masses markedly.", "Values are capped at 50 mₑ. A heavier mass is only rough, and the interpolation's noise can make it far too light.", "Coordinates of k are in the reciprocal axes of the conventional cell.", "The remaining notes are on the crystal's structure and ground state.", "The gap in r²SCAN is typically 20 to 30% too narrow, by our tests."], "caution": "The crystal's structure or ground state is in some doubt; see the notes after the results.", "structure": {"cell": {"a": 18.819, "b": 3.968, "c": 6.908, "beta": 97.45}, "sites": [["La", "2a", 0, 0, 0], ["Bi", "2a", 0.1577, 0, 0.3979], ["Bi", "2a", 0.3307, 0, 0.0764], ["Bi", "2a", 0.4778, 0, 0.4919], ["Bi", "2a", 0.6626, 0, 0.8857], ["Bi", "2a", 0.8267, 0, 0.6267], ["O", "2a", 0.0484, 0, 0.3526], ["O", "2a", 0.1464, 0, 0.055], ["O", "2a", 0.2764, 0, 0.7711], ["O", "2a", 0.3619, 0, 0.4539], ["O", "2a", 0.4463, 0, 0.1402], ["O", "2a", 0.5516, 0, 0.8506], ["O", "2a", 0.6541, 0, 0.557], ["O", "2a", 0.8605, 0, 0.9573], ["O", "2a", 0.9445, 0, 0.6534]], "relaxed_in": "r²SCAN", "starting_structure": "a calculated one from the Materials Project"}, "values": {"electron_mass_mₑ": 1.2, "electron_masses_by_direction_mₑ": {"along c": 0.78, "along b": 0.84, "normal to the bc plane": "over 50"}, "electron_mass_within_layers_mₑ": 0.81, "electron_density_of_states_mass_mₑ": 2.4, "effective_density_of_conduction_states_at_300_K_per_cm3": 9.2e+19, "conduction_bottom_at": "zone-boundary point k = (0.5, 0.5, −0.5)", "distance_to_the_next_conduction_band_eV": 1.09, "hole_mass_mₑ": 3.6, "hole_masses_by_direction_mₑ": {"along b": 1.2, "at 35° from the normal to the bc plane": "over 50", "at 35° from c": "over 50"}, "hole_mass_within_layers_mₑ": 2.4, "hole_density_of_states_mass_mₑ": 9.6, "effective_density_of_valence_states_at_300_K_per_cm3": 7.4e+20, "valence_top_at": "zone-boundary point k = (0.5, 0.5, −0.5)", "distance_to_the_next_valence_band_eV": 0.2}, "ground_state": {"method": "r²SCAN", "program": "dft", "energy_above_hull_meV_per_atom": 77, "magnetic_order": "none"}, "notes_on_the_results": {"notes": ["Electrons, whose edge lies at the zone-boundary point k = (0.5, 0.5, −0.5): 0.78 mₑ along c, 0.84 along b and 150 normal to the bc plane, with a harmonic mean of 1.22. Within the layers the mass runs from 0.78 mₑ along c to 0.84 along b, with a harmonic mean of 0.81. Their density-of-states mass, with all bands and valleys, is 2.37 mₑ. At the edge's own wavevector, the next band lies 1.16 eV higher. Among the states within 0.1 eV of the edge, that vertical distance falls to about 1.09 eV.", "Holes, whose edge lies at the zone-boundary point k = (0.5, 0.5, −0.5): 1.22 mₑ along b, 230 at 35° from the normal to the bc plane and 490 at 35° from c, with a harmonic mean of 3.63. Within the layers the mass runs from 1.22 mₑ along b to 360 along c, with a harmonic mean of 2.43, or 2.38 with the heavier counted as 50. Their density-of-states mass, with all bands and valleys, is 9.55 mₑ. At the edge's own wavevector, the next band lies 0.29 eV lower. Among the states within 0.1 eV of the edge, that vertical distance falls to about 0.20 eV.", "The remaining notes are on the crystal's structure and ground state.", "The crystal's relaxation moved far from the starting structure."]}, "run_times": {"this_property": ["r²SCAN single point with band energies, 5 runs (15 atoms, 36 k-points): from 13 s (bands at 64 k-points) to 25 s (bands at 279 k-points) on 16 vCPUs (AMD EPYC), summing to 1.7 min.", "r²SCAN single point with band energies (15 atoms, 36 k-points, bands at 1 k-point): 10 s on 4 vCPUs (AMD EPYC).", "BoltzTraP2, band interpolation and Boltzmann transport (15 atoms, 3 bands, 573 irreducible k-points): 5 s on 4 vCPUs (Intel Xeon).", "Together these used 29 vCPU-minutes."]}}